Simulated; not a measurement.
{"formula": "Fe2TaSi", "space_group": "Cmcm", "property": "plasma frequency and Fermi velocity", "method": {"name": "r²SCAN", "program": "The DFT code and BoltzTraP2 26.3.1", "known_error": "In our tests on 28 metals, its plasma frequencies missed the measured ones by 13% in the median and were mostly too high, most of all in the magnets Fe and FeSn, at 1.7 and 2.6 times the measured."}, "notes": ["BoltzTraP2 interpolated the bands from 180 irreducible k-points. The sums over the Fermi surface are at 300 K, without spin–orbit coupling. The plasma frequency is Drude's, unscreened. All electrons are taken to have one mean free path λ, which isn't calculated. Correlations that make electrons heavier are left out.", "These are the figures of the magnetic order that is given, and can change much with that order.", "The remaining notes are on the crystal's structure and ground state.", "r²SCAN puts the magnetic metals Cr, Fe and Co too low in energy beside many of their compounds, so one that has been made can seem unstable, most of all where that element is among its competing phases.", "r²SCAN can give a metal moments that are too large, or that the real one lacks, and can choose the wrong order."], "values": {"plasma_frequency_eV": 2.48, "rms_fermi_velocity_1e5_m_per_s": 2.21, "resistivity_times_mean_free_path_1e-16_ohm_m2": 19.8, "lowest_plasma_frequency_eV": 1.89, "highest_plasma_frequency_eV": 2.76, "resistivity_times_mean_free_path_along_best_axis_1e-16_ohm_m2": 16.5, "resistivity_times_mean_free_path_along_worst_axis_1e-16_ohm_m2": 28.9}, "structure": {"cell": {"a": 3.236, "b": 9.43, "c": 6.858}, "sites": [["Fe", "8f", 0, 0.1403, 0.0459], ["Ta", "4c", 0, 0.4543, 0.25], ["Si", "4c", 0, 0.7332, 0.25]], "relaxed_in": "r²SCAN", "starting_structure": "a calculated one from the Alexandria database"}, "ground_state": {"method": "r²SCAN", "program": "dft", "energy_above_hull_meV_per_atom": 84, "magnetic_order": "antiferromagnetic"}, "notes_on_the_results": {"notes": ["The plasma frequency is 2.76 eV along c, 2.71 along a and 1.89 along b, with a root mean square of 2.48. On their own k-mesh, these sums have 0.63 states per eV and atom at the Fermi level.", "The resistivity times λ is 16.5 × 10⁻¹⁶ Ω m² along a, 17.9 along c and 28.9 along b, with a harmonic mean of 19.8."]}, "run_times": {"this_property": ["r²SCAN single point with band energies, 3 runs (16 atoms, 440 k-points, spin-polarised): from 47 s (bands at 80 k-points) to 83 s (bands at 320 k-points) on 16 vCPUs (Intel Xeon), summing to 3.4 min.", "BoltzTraP2, band interpolation and Boltzmann transport, 2 runs (16 atoms, 14 bands): 6 s (80 irreducible k-points) and 6 s (180 irreducible k-points) on 4 vCPUs (AMD EPYC).", "Together these used 55 vCPU-minutes."]}}